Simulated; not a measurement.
{"formula": "ZrMnSb2", "space_group": "P-3m1", "property": "relaxed structure and formation energy", "method": {"name": "r²SCAN", "program": "dft", "known_error": "On magnetic metals in our tests, it missed measured formation enthalpies by 0.08 eV per atom and volumes by 2% on average. Its competing phases and elements may have used any of our builds. Put on one zero, their energies agreed within 0.13 meV per atom in nine of ten, but about one magnetic run in fifty ended in another state."}, "notes": ["A learned potential took the relaxation's first steps, and DFT finished it. No distortion of lower symmetry was looked for, except any that an order of spins or orbitals brings, so the crystal may be unstable against one.", "The values with spin–orbit coupling rest on a further run, with no atom moved and the spins started along c. All the others leave it out.", "The hull is built from a list of measured and predicted phases of these elements, in the same method. Most of those were relaxed by a learned potential and then loosely by DFT, which in a few left the potential's cell as it was.", "In our tests the cohesive energies of 22 transition metals missed by 0.4 eV per atom on average, and a compound carries its elements' errors in proportion.", "The states at the Fermi level are averaged over about 0.1 eV.", "The formation energy is relative to ω-Zr (lower in r²SCAN than its usual form), antiferromagnetic δ-Mn (lower in r²SCAN than its usual form) and rhombohedral Sb.", "Our list of phases has no other structure of this formula, so none was compared.", "r²SCAN can give a metal moments that are too large, or that the real one lacks, and can choose the wrong order."], "values": {"formation_energy_eV_per_atom": -0.547, "energy_above_hull_meV_per_atom": 0, "cohesive_energy_eV_per_atom": 4.05, "band_gap_eV": 0.0, "states_at_fermi_level_per_eV_per_atom": 0.4, "unenhanced_sommerfeld_coefficient_mJ_per_K2_per_mol_of_atoms": 0.93, "density_g_per_cm3": 6.87, "volume_Å3_per_atom": 23.55, "magnetic_order": "ferromagnetic", "kind_of_order_is_decided_in_this_method": true, "net_moment_μB_per_formula_unit": 4.21, "formation_energy_with_spin_orbit_eV_per_atom": -0.548, "band_gap_with_spin_orbit_eV": 0.0, "states_at_fermi_level_with_spin_orbit_per_eV_per_atom": 0.36, "dimensions_of_bonding": 3, "is_polar": false, "nearest_neighbours_Å": {"Mn–Sb": 2.8, "Zr–Sb": 2.94}, "neighbours": {"Zr": "6 Sb at 2.94 Å and 2 Mn at 3.30 Å", "Mn": "6 Sb at 2.80 Å and 2 Zr at 3.30 Å", "Sb": "3 Mn at 2.80 Å and 3 Zr at 2.94 Å"}, "shortest_distances_of_other_pairs_Å": {"Sb–Sb": 3.84}, "lowest_mixture_of_other_formulas": [{"formula": "MnSb", "space_group": "P6_3/mmc", "share_of_atoms": 0.5, "formation_energy_eV_per_atom": -0.235, "structure_is_from": "the Materials Project"}, {"formula": "ZrSb", "space_group": "Cmcm", "share_of_atoms": 0.5, "formation_energy_eV_per_atom": -0.814, "structure_is_from": "the Materials Project"}], "energy_above_that_mixture_meV_per_atom": -23}, "structure": {"cell": {"a": 4.062, "c": 6.592}, "sites": [["Zr", "1a", 0, 0, 0], ["Mn", "1b", 0, 0, 0.5], ["Sb", "2d", "1/3", "2/3", 0.269]], "relaxed_in": "r²SCAN", "before_relaxation": {"source": "a calculated one from the Alexandria database", "space_group": "P-3m1", "cell": {"a": 4.027, "c": 6.527}, "sites": [["Zr", "1a", 0, 0, 0], ["Mn", "1b", 0, 0, 0.5], ["Sb", "2d", "1/3", "2/3", 0.278]]}}, "run_times": {"relaxation_and_ground_state": ["The learned potential PET-OMat, first guess at the structure, which DFT may not use (4 atoms): 10 s on 4 vCPUs (AMD EPYC).", "r²SCAN single point, 5 runs (spin-polarised): from 5 s (4 atoms, 144 k-points) to 14 s (8 atoms, 225 k-points, light settings) on 4 vCPUs, summing to 45 s.", "r²SCAN single point, 7 runs (spin-polarised): from 7 s (8 atoms, 288 k-points, light settings) to 43 s (16 atoms, 768 k-points) on 16 vCPUs (AMD EPYC), summing to 2.1 min.", "r²SCAN relaxation (4 atoms, 450 k-points, spin-polarised, 6 steps): 17 s on 4 vCPUs (AMD EPYC).", "r²SCAN relaxation, 3 runs (spin-polarised): from 11 s (8 atoms, 225 k-points, 5 steps) to 27 s (4 atoms, 3,072 k-points, 6 steps) on 16 vCPUs (AMD EPYC), summing to 65 s.", "r²SCAN single point with band energies (4 atoms, 3,072 k-points, bands at 274 k-points, spin-polarised): 20 s on 16 vCPUs (AMD EPYC).", "r²SCAN single point with density of states (4 atoms, 1,728 k-points, spin-polarised): 11 s on 16 vCPUs (AMD EPYC).", "r²SCAN+SOC single point with density of states (4 atoms, 1,728 k-points): 19 s on 16 vCPUs (AMD EPYC).", "Together these used 69 vCPU-minutes."]}}